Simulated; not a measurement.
{"film": "hydrogenated amorphous carbon (a-C:H) with 36% H", "gas": "N₂", "method": "Plane-wave PAW DFT in VASP 6.6.1, at Γ, in fixed periodic cells with one neutral molecule or atom of the gas. The learned potential PET-MAD-S 1.6, with D3, proposed the sites and paths, and chose the optimiser's steps. Any structure here was then relaxed on r²SCAN+rVV10's own forces, with a cutoff of 400 eV and VASP's standard PAW datasets for most non-metals. Those settings also gave the vibrations, and leave multiple bonds such as N₂'s about 1% too long. Energies are single points at those structures, with more accurate datasets and a cutoff of 600 eV, in r²SCAN+rVV10, rev-vdW-DF2, PBE0-D3(BJ) and r²SCAN. The last lacks long-range dispersion, and any of them may prefer another site or path than the first's. Spin is assumed to be absent. Energies have no zero-point or thermal term, unless they say so.", "cells": "The film is modelled by 5 periodic cells, with no surface, which were chosen from 12 for a low energy and a wide gap. Each was built from chosen groups, with no dangling bond, by Wooten, Winer and Weaire's bond switching on our own rough springs, at a chosen 1.75 g/cm³, so its chemistry is assumed, and a deposited film has more defects. The learned potential PET-MAD-S 1.6 then relaxed each, with or without a brief anneal, and kept whichever of 20 or more local disturbances lowered it, and r²SCAN+rVV10 relaxed it to zero stress. This case tried 5 of them, with their atoms relaxed again in VASP.", "check_against_measurements": "This case has no verdict of its own. r²SCAN+rVV10's medians, with zero-point energy, were compared with measurements by marks that were set beforehand. Plain, melt-quenched amorphous SiO₂ passes, against silica glass. For He, Ne, H₂, O₂, Ar and N₂ the barriers to diffusion are off by 0.11 eV (14%) on average, and the permeabilities, at 200 to 1,000 °C, by a factor of 5. With Kr too, the permeabilities' activation energies are off by 0.16 eV (19%). Ar's barriers are too high, and O₂'s and N₂'s too low. SiO₂ of ordinary density that was built by bond switching is too open: its permeabilities are about 30 times too high, and their activation energies just miss their mark of 25%. A looser set of four barriers to diffusion, whose real films may differ from these cells, is off by 44%, and misses its mark of 35%. He's in amorphous ZrSiO₄ is within 1%, and water's is too low by under 10% in SiO₂ and by about a quarter in porous SiCOH, but H₂'s in hydrogenated carbon is six times too high. Against membranes that probably have pores or defects, with no mark, the activation energies of He and H₂ in SiC:H are six to eight times too high, and in the most methylated SiCOH, He's is about 20% too high and CO₂'s a third of the measured one. So a deposited film may pass a gas far more easily than these cells do.", "known_errors": "These are of the barrier to permeation in r²SCAN+rVV10, with percentages of the values' mean size. A case's cells scatter by 0.42 eV (37%) on average, as a standard deviation, so a median of five is itself rough. In cells of 22 films, nearly all of light elements, eight k-points or single points in a second code (our DFT code) each moved it by under 0.01 eV (under 1%) on average. Relaxing at the final settings moved it by 0.02 eV (1%), mostly through one cell that fell by a fifth. In the learned potential, eight copies of the cell with one molecule lowered it by 0.04 eV (3%) on average, and by up to 0.12 eV, in the 20 that converged. A harder search from another seed gave the same value, to 0.03 eV, in 24 of 28 cells, a lower one in two, a higher one in one, and no path in one. ", "film_alone": {"atoms_in_a_cell": {"C": 96, "H": 54}, "density_g_per_cm3": 1.79, "median_gap_at_Γ_eV": {"r²SCAN+rVV10": 2.04, "rev-vdW-DF2": 1.89, "PBE0-D3(BJ)": 3.52, "r²SCAN": 2.05}}, "definitions": "A cell's path is the lowest that was found on which the gas can go on without end, in any one direction, through the periodic film. A window is a narrow place between two voids, and a top is a maximum of the energy along a path. The barrier to permeation is the highest top's energy minus the free gas's, and is negative where the whole path lies below that. The barrier to diffusion is that top's energy minus the cell's lowest site's, for a gas that has come to equilibrium among the sites. The gas has to stay whole, with no new covalent bond, though it may bind to a metal's ion, and H₂O, NH₃, HF and H₂ to any cation. Nothing here includes pinholes, cracks, grain boundaries, pores wider than a cell or transport after a reaction, any of which can carry far more in a real film. The potential searched the windows, dropping any hop in which the gas reacts, and it alone shows that a path joins up. DFT converged those of its tops that could be the highest, and their rivals, and then relaxed to both sides of the highest. A ring is a loop of the film's bonds at that top. The gas is followed in straight lines from the top to the minima on both sides, and may cross the smallest ring well before or after the top, which counts only if that ring is still whole. A larger ring is also named if one was found around the gas at the top. A top's lowest vibration is taken for the one along the path, and is left out. The gas's vibrations are harmonic, with the film held. One whose force constant is negative or under 0.05 eV/Å² is listed as soft, and is raised to that wherever it's used. The film's strain energy is that of its atoms as they stand, with the gas taken away, minus the relaxed film's. Two of the film's atoms count as bonded up to 0.33 Å beyond their covalent radii's sum, but not a metal to a metal, Si or Ge, nor two cations that only share an edge. A bond is listed as broken or made only if their distance also changes by more than 0.5 Å.", "cells_with_a_value": 5, "doubts": ["Some of these results are doubtful; see the notes after them."], "median_barrier_to_permeation_eV": {"r²SCAN+rVV10": 1.83, "rev-vdW-DF2": 1.87, "PBE0-D3(BJ)": 1.85, "r²SCAN": 2.13}, "methods_with_dispersion_agree_on_that": {"on_the_sign": true, "spread_eV": 0.04, "as_a_percent_of_r²SCAN+rVV10's": 2}, "median_barrier_to_diffusion_eV": {"r²SCAN+rVV10": 1.73, "rev-vdW-DF2": 1.8, "PBE0-D3(BJ)": 1.68, "r²SCAN": 1.74}, "r²SCAN+rVV10's_medians_with_the_gas's_zero-point_energy_eV": {"permeation": 1.89, "diffusion": 1.76}, "rough_permeability": {"about": "By transition-state theory at each cell's highest top alone: (kT/h) × (q_top/q_gas) × exp(−E/kT) × L²/(3V) ÷ RT. E is the barrier to permeation with no zero-point energy, L the path's repeat and V the cell's volume. q_top is the partition function of the gas's vibrations there, less the lowest, and q_gas the free ideal gas's in a unit volume, both from the bottoms of their wells. Every method takes r²SCAN+rVV10's vibrations. For a dilute gas, the flux through a film is this times the difference in pressure, divided by the thickness. It leaves out other paths and tops, tunnelling, the film's own motion and any change in the film on heating. It's therefore uncertain by a power of ten at best, and by many where the barrier is high, the film is cold or the cells differ.", "median_log10_of_mol_per_m_s_Pa": {"25 °C": {"r²SCAN+rVV10": -47.0, "rev-vdW-DF2": -47.7, "PBE0-D3(BJ)": -47.3, "r²SCAN": -52.0}, "200 °C": {"r²SCAN+rVV10": -35.3, "rev-vdW-DF2": -35.7, "PBE0-D3(BJ)": -35.4, "r²SCAN": -38.4}, "400 °C": {"r²SCAN+rVV10": -29.2, "rev-vdW-DF2": -29.5, "PBE0-D3(BJ)": -29.3, "r²SCAN": -31.4}}, "r²SCAN+rVV10's_in_each_cell": {"25 °C": [-50.1, -36.4, -54.9, -47.0, -39.3], "200 °C": [-37.3, -28.5, -40.4, -35.3, -30.4], "400 °C": [-30.8, -24.4, -33.0, -29.2, -25.8]}}, "by_cell": {"cell 1": {"search": "The potential tried 72 windows and relaxed 26 hops among 12 sites, in 23,168 force calls. The path repeats after 10.3 Å. DFT was run at 1 of its 5 tops, and at 0 of rival paths.", "highest_top": {"energy_above_the_free_gas_eV": {"r²SCAN+rVV10": 1.99, "rev-vdW-DF2": 2.01, "PBE0-D3(BJ)": 2.02, "r²SCAN": 2.3}, "r²SCAN+rVV10": {"it_is": "a converged saddle", "zero-point_energy_above_the_free_gas's_eV": 0.06, "gas's_wavenumbers_per_cm": [220, 250, 270, 340, 2430], "gas's_bonds_Å": [1.115], "nearest_contacts_Å": "N···H 2.01, N···H 2.14, N···H 2.18, N···H 2.20, N···H 2.29, N···H 2.44", "gas's_Bader_charge": -0.1, "from_its_centre_to_the_untouched_film's_nearest_atom_Å": 1.58, "film's_largest_move_Å": "H 0.63", "film's_strain_energy_eV": 0.81, "film's_bonds_changed": "none", "gas's_atoms_from_its_centre_Å": "N -0.37 -0.36 0.21; N 0.37 0.36 -0.21", "film's_atoms_within_4_Å_of_that_centre": "H 0.11 1.11 1.78; H 0.93 -1.53 1.22; H -0.96 1.91 0.62; H -2.20 -0.17 -1.14; C 1.93 -1.13 1.15; C -1.70 0.52 -1.82; H -1.89 -0.26 1.77; C -0.54 0.05 -2.56; H 0.66 2.77 -0.47; C 0.09 -1.15 -2.69; C 2.64 -1.42 0.07; C 0.78 -2.78 -1.09; C -0.18 -2.38 -1.96; C 0.29 1.21 2.83; C -1.95 1.84 -1.71; C -1.89 2.43 0.82; H -0.67 -1.86 2.70; C -2.15 0.45 2.56; C 2.21 -2.31 -1.11; C 0.24 1.05 -3.23; C 2.39 -0.46 2.40; C 1.76 0.83 3.06; H -3.01 -2.06 -0.28; C -2.70 2.47 -0.52; C -2.58 1.79 2.00; H 0.59 -3.65 -0.48; C -0.95 0.62 3.59; H 0.25 2.29 3.01; H 0.86 -3.29 1.72; H 3.66 -1.05 0.03; C 1.40 -1.05 -3.43; C 2.81 0.73 -2.66; H 2.33 1.69 2.69; C 1.61 0.51 -3.57; C 0.64 3.87 -0.50; C 2.58 -1.64 -2.53"}}, "barrier_to_diffusion_eV": {"r²SCAN+rVV10": 2.12, "rev-vdW-DF2": 2.06, "PBE0-D3(BJ)": 2.08, "r²SCAN": 2.14}, "the_step_across_that_top_in_r²SCAN+rVV10": {"gas's_move_Å": 5.0, "film's_largest_move_Å": 0.5, "smallest_ring_found_that_the_gas_passes_through": "C₁₇", "top_above_the_minima_on_its_two_sides,_at_the_relaxations'_settings_eV": [1.44, 0.96]}}, "cell 2": {"search": "The potential tried 72 windows and relaxed 31 hops among 18 sites, in 29,966 force calls. The path repeats after 18.3 Å. DFT was run at 3 of its 5 tops, and at 3 of rival paths.", "highest_top": {"energy_above_the_free_gas_eV": {"r²SCAN+rVV10": 1.2, "rev-vdW-DF2": 1.31, "PBE0-D3(BJ)": 1.19, "r²SCAN": 1.48}, "r²SCAN+rVV10": {"it_is": "a converged saddle", "zero-point_energy_above_the_free_gas's_eV": 0.06, "gas's_wavenumbers_per_cm": [220, 240, 300, 350, 2430], "gas's_bonds_Å": [1.116], "nearest_contacts_Å": "N···H 1.89, N···H 1.96, N···H 1.98, N···H 2.07, N···H 2.19, N···H 2.26", "gas's_Bader_charge": -0.08, "from_its_centre_to_the_untouched_film's_nearest_atom_Å": 1.81, "film's_largest_move_Å": "H 0.33", "film's_strain_energy_eV": 0.31, "film's_bonds_changed": "none", "gas's_atoms_from_its_centre_Å": "N -0.51 -0.13 -0.17; N 0.51 0.13 0.17", "film's_atoms_within_4_Å_of_that_centre": "H 1.29 -1.57 0.42; H -1.19 0.84 1.53; H 0.73 1.97 -0.49; H -0.27 -1.64 -1.44; H -0.02 0.47 -2.29; H -1.60 1.75 -0.41; H -0.16 -0.22 2.50; C -0.87 0.62 2.53; C 0.24 2.42 -1.36; C 1.23 -2.52 -0.09; C 0.30 -2.55 -1.27; H -0.59 -2.12 1.90; C 0.43 1.41 -2.61; C -1.23 2.63 -0.95; H 0.65 2.12 2.34; H 1.34 -1.09 -2.81; H -1.93 0.83 -2.74; C -0.18 1.89 3.02; H 0.88 -2.70 -2.19; H -2.19 -2.90 0.35; H -2.36 -2.44 -1.36; C 0.05 -2.97 2.16; H -1.26 3.47 -0.24; H 3.48 -0.58 -1.32; C 0.73 -3.61 0.93; C 1.76 0.92 -3.26; H 3.70 1.04 0.17; C -0.65 -3.69 -1.05; C -2.06 -3.25 -0.68; C 1.98 -0.42 -3.37; C -2.13 0.25 3.31; H -1.62 3.04 1.93; C 2.65 -2.92 -0.45"}}, "barrier_to_diffusion_eV": {"r²SCAN+rVV10": 1.53, "rev-vdW-DF2": 1.61, "PBE0-D3(BJ)": 1.45, "r²SCAN": 1.53}, "the_step_across_that_top_in_r²SCAN+rVV10": {"gas's_move_Å": 5.3, "film's_largest_move_Å": 1.1, "smallest_ring_found_that_the_gas_passes_through": "our search found none, but can miss a large one", "top_above_the_minima_on_its_two_sides,_at_the_relaxations'_settings_eV": [0.81, 0.82]}}, "cell 3": {"search": "The potential tried 71 windows and relaxed 10 hops among 15 sites, in 17,865 force calls. The path repeats after 10.3 Å. DFT was run at 1 of its 3 tops, and at 0 of rival paths.", "highest_top": {"energy_above_the_free_gas_eV": {"r²SCAN+rVV10": 2.26, "rev-vdW-DF2": 2.32, "PBE0-D3(BJ)": 2.27, "r²SCAN": 2.55}, "r²SCAN+rVV10": {"it_is": "a converged saddle", "zero-point_energy_above_the_free_gas's_eV": 0.07, "gas's_wavenumbers_per_cm": [200, 240, 380, 460, 2390], "gas's_bonds_Å": [1.119], "nearest_contacts_Å": "N···H 1.69, N···H 1.92, N···H 2.08, N···H 2.28, N···C 2.38, N···H 2.49", "gas's_Bader_charge": -0.13, "from_its_centre_to_the_untouched_film's_nearest_atom_Å": 1.4, "film's_largest_move_Å": "H 0.83", "film's_strain_energy_eV": 0.66, "film's_bonds_changed": "none", "gas's_atoms_from_its_centre_Å": "N 0.53 0.17 0.02; N -0.53 -0.17 -0.02", "film's_atoms_within_4_Å_of_that_centre": "H -0.61 -1.78 0.48; H -0.75 1.31 1.43; H 1.62 -1.38 -0.34; H 0.10 -0.74 2.10; C 0.03 1.92 -1.51; C -0.96 2.21 0.90; C -0.78 2.42 -0.42; C 1.18 -2.36 -0.46; C 0.03 -2.64 0.53; H -0.31 -1.86 -1.94; C -0.09 1.09 -2.55; H -2.01 0.46 -1.92; C -1.33 0.27 -2.76; C 0.67 -1.48 2.64; H -1.16 -0.80 -2.81; C 0.45 -2.62 -1.77; H -1.07 0.65 2.96; H 2.02 2.60 -1.13; C 0.26 -2.85 2.00; H 2.70 -1.31 1.84; H -1.81 -2.28 1.99; C 1.13 2.93 -1.68; H 2.17 -0.03 2.90; C 2.12 -1.10 2.75; H 1.92 0.75 -3.02; H 2.00 -3.07 -0.39; H -1.89 -3.31 -0.28; C -0.90 -3.74 -0.06; C 1.11 1.34 -3.48; H 0.83 3.17 2.15; H 1.10 -2.70 -2.64"}}, "barrier_to_diffusion_eV": {"r²SCAN+rVV10": 2.56, "rev-vdW-DF2": 2.6, "PBE0-D3(BJ)": 2.55, "r²SCAN": 2.59}, "the_step_across_that_top_in_r²SCAN+rVV10": {"gas's_move_Å": 10.4, "film's_largest_move_Å": 0.0, "smallest_ring_found_that_the_gas_passes_through": "C₂₆", "top_above_the_minima_on_its_two_sides,_at_the_relaxations'_settings_eV": [2.58, 2.58]}}, "cell 4": {"search": "The potential tried 71 windows and relaxed 19 hops among 13 sites, in 22,323 force calls. The path repeats after 14.4 Å. DFT was run at 2 of its 5 tops, and at 0 of rival paths.", "highest_top": {"energy_above_the_free_gas_eV": {"r²SCAN+rVV10": 1.83, "rev-vdW-DF2": 1.87, "PBE0-D3(BJ)": 1.85, "r²SCAN": 2.13}, "r²SCAN+rVV10": {"it_is": "a converged saddle", "zero-point_energy_above_the_free_gas's_eV": 0.06, "gas's_wavenumbers_per_cm": [170, 250, 290, 340, 2420], "gas's_bonds_Å": [1.116], "nearest_contacts_Å": "N···H 2.10, N···H 2.15, N···H 2.22, N···H 2.29, N···C 2.48, N···H 2.50", "gas's_Bader_charge": -0.1, "from_its_centre_to_the_untouched_film's_nearest_atom_Å": 1.52, "film's_largest_move_Å": "H 0.81", "film's_strain_energy_eV": 0.89, "film's_bonds_changed": "none", "gas's_atoms_from_its_centre_Å": "N -0.32 0.24 -0.39; N 0.32 -0.24 0.39", "film's_atoms_within_4_Å_of_that_centre": "H 0.92 1.79 0.81; H -1.17 -1.89 -0.10; H -1.86 0.97 0.85; H 0.94 1.83 -1.27; C -1.17 -2.14 0.94; C 1.88 1.59 1.25; C 0.46 -0.89 -2.69; C 1.76 1.36 -1.82; C 1.01 -1.88 -1.97; H 1.93 -1.67 -1.43; H -2.10 -0.29 -2.07; C -2.03 2.02 1.04; C 2.81 0.78 -0.91; C -1.93 -1.55 1.89; C 2.90 1.15 0.48; H -0.34 1.26 2.88; C 1.29 0.39 -2.92; H -0.22 3.05 1.04; H -2.62 -0.72 1.75; H -0.41 -3.28 -1.23; C -1.05 2.90 1.74; C -0.35 -3.18 1.55; H 2.03 -0.31 3.01; C -0.75 -1.06 -3.54; C 0.50 -3.26 -1.84; C -2.12 -0.53 -3.14; H -3.59 -1.06 -0.80; C -0.42 2.35 3.04; H 0.74 0.99 -3.67; C 2.08 1.87 2.73; H 2.25 2.18 -2.37"}}, "barrier_to_diffusion_eV": {"r²SCAN+rVV10": 1.6, "rev-vdW-DF2": 1.61, "PBE0-D3(BJ)": 1.51, "r²SCAN": 1.56}, "the_step_across_that_top_in_r²SCAN+rVV10": {"gas's_move_Å": 7.9, "film's_largest_move_Å": 0.3, "smallest_ring_found_that_the_gas_passes_through": "C₂₁", "larger_ring_found_around_the_gas_at_the_top": "C₂₅", "top_above_the_minima_on_its_two_sides,_at_the_relaxations'_settings_eV": [1.6, 1.62]}}, "cell 5": {"search": "The potential tried 71 windows and relaxed 13 hops among 25 sites, in 16,279 force calls. The path repeats after 10.6 Å. DFT was run at 1 of its 4 tops, and at 0 of rival paths.", "highest_top": {"energy_above_the_free_gas_eV": {"r²SCAN+rVV10": 1.38, "rev-vdW-DF2": 1.45, "PBE0-D3(BJ)": 1.36, "r²SCAN": 1.66}, "r²SCAN+rVV10": {"it_is": "a converged saddle", "zero-point_energy_above_the_free_gas's_eV": 0.05, "gas's_wavenumbers_per_cm": [160, 170, 260, 310, 2450], "gas's_bonds_Å": [1.114], "nearest_contacts_Å": "N···H 2.03, N···H 2.17, N···H 2.48, N···H 2.55, N···H 2.60, N···C 2.66", "gas's_Bader_charge": -0.07, "from_its_centre_to_the_untouched_film's_nearest_atom_Å": 1.34, "film's_largest_move_Å": "H 0.89", "film's_strain_energy_eV": 0.7, "film's_bonds_changed": "none", "gas's_atoms_from_its_centre_Å": "N -0.48 0.28 -0.05; N 0.48 -0.28 0.05", "film's_atoms_within_4_Å_of_that_centre": "H -0.83 -1.64 -1.02; H 1.60 1.18 -0.81; H -0.32 -0.73 2.43; C -1.02 -1.40 1.95; C 1.10 1.98 -1.35; H 1.96 1.08 1.50; H -1.93 1.15 1.92; C 1.33 1.88 1.88; C -0.47 -2.51 -1.53; C -2.28 -0.95 1.73; C -0.55 -2.65 1.47; C 0.76 2.98 -0.53; C 0.95 2.99 0.98; H 1.82 0.78 -2.85; C 1.23 1.70 -2.83; C -2.65 0.41 2.30; H -3.44 0.93 -0.12; H -1.14 3.34 0.70; H -0.80 2.81 2.28; C -0.21 -2.39 -2.85; C 0.63 -3.22 1.83; C -0.42 3.46 1.50; H 2.87 -1.55 1.94; H 0.89 -1.74 3.26; C -0.25 -1.17 -3.65; C -1.42 -3.53 0.61; C 1.09 1.97 3.22; C -3.23 -1.89 1.19; C -0.62 -3.82 -0.74; H 3.01 0.20 2.59"}}, "barrier_to_diffusion_eV": {"r²SCAN+rVV10": 1.73, "rev-vdW-DF2": 1.8, "PBE0-D3(BJ)": 1.68, "r²SCAN": 1.74}, "the_step_across_that_top_in_r²SCAN+rVV10": {"gas's_move_Å": 5.6, "film's_largest_move_Å": 0.5, "smallest_ring_found_that_the_gas_passes_through": "C₂₁", "top_above_the_minima_on_its_two_sides,_at_the_relaxations'_settings_eV": [1.07, 1.75]}}}, "notes_on_the_results": {"doubts": ["The gas broke up or bonded to the film in 20 of the learned potential's 952 relaxations to a site. Those runs are left out. Many starts force it into tight places, so that share isn't a likelihood. Such a reaction could hold it more tightly, or carry it through in another form. A path also has to go round any hop in which it reacts, which can make the barrier far higher."]}, "run_times": ["r²SCAN+rVV10 relaxation and vibrations of the free gas, in VASP (2 atoms): 443 s on 16 vCPUs (Intel Xeon).", "single points in r²SCAN+rVV10, then rev-vdW-DF2, then r²SCAN, then PBE0-D3(BJ), in VASP, 16 runs (2 to 152 atoms): 156 to 1,348 s each on 16 vCPUs (AMD EPYC, Intel Xeon).", "r²SCAN+rVV10 relaxation of the film alone, in VASP, 9 runs (150 atoms): 154 to 452 s each on 16 vCPUs (AMD EPYC).", "the search for sites and paths with the learned potential PET-MAD-S 1.6, 5 runs (152 atoms): 4,203 to 7,188 s each on 16 vCPUs (AMD EPYC, Intel Xeon).", "r²SCAN+rVV10 relaxation of the gas at a site, in VASP, 12 runs (152 atoms): 212 to 831 s each on 16 vCPUs (AMD EPYC, Intel Xeon).", "r²SCAN+rVV10 search for the saddle at a top, in VASP, 11 runs (152 atoms): 347 to 1,676 s each on 16 vCPUs (AMD EPYC).", "r²SCAN+rVV10 relaxations from both sides of the highest top, in VASP, 5 runs (152 atoms): 1,304 to 1,961 s each on 16 vCPUs (AMD EPYC, Intel Xeon).", "single points in r²SCAN+rVV10, in VASP, 10 runs (150 atoms): 140 to 362 s each on 16 vCPUs (AMD EPYC, Intel Xeon).", "r²SCAN+rVV10 vibrations of the gas in the held film, in VASP, 10 runs (152 atoms): 478 to 1,021 s each on 16 vCPUs (AMD EPYC, Intel Xeon)."]}